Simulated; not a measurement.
{"material": "amorphous Si₅₈La₂₅Al₁₇ oxynitride with 45% N", "nominal_atomic_percent": {"Al": 6.91, "La": 10.16, "N": 26.72, "O": 32.65, "Si": 23.57}, "how_its_cells_were_made": "The learned potential PET-MAD-S 1.6 cooled 6 melts of about 100 atoms (starting temperature 3800 to 4200 K) at 84 to 93 K/ps, with its pressure corrected to DFT's, to 45% of their starting temperature, and then to 300 K in a few ps. VASP, in r²SCAN+rVV10 without spin, then relaxed each glass's atoms and volume at 0 K. Springs kept the hot anions from pairing. So fast a quench leaves more disorder than a real glass has, and the composition may really crystallise or unmix.", "cell": "Number 3 of 6. One cell's values scatter about the glass's.", "atoms_in_the_cell": {"Al": 7, "La": 10, "N": 27, "O": 33, "Si": 24}, "structure": {"method": "A learned potential's quench, last relaxed in r²SCAN+rVV10 by our DFT code.", "cubic_cell_side_angstrom": 11.037, "positions_angstrom": {"Al": [[1.59, 1.79, 8.44], [2.3, 3.69, 0.07], [6.7, 9.96, 5.19], [4.45, 8.7, 10.38], [1.37, 7.95, 10.15], [4.76, 7.0, 7.88], [3.27, 7.02, 5.21]], "La": [[4.22, 3.58, 3.49], [0.08, 0.49, 4.51], [8.94, 6.15, 3.0], [5.72, 1.76, 6.97], [9.68, 3.58, 6.54], [1.79, 5.5, 7.61], [7.48, 8.63, 8.45], [8.02, 9.97, 1.83], [2.17, 9.55, 7.48], [7.4, 3.54, 0.29]], "N": [[2.36, 9.05, 4.89], [7.43, 8.5, 10.85], [0.98, 7.9, 2.58], [9.69, 7.96, 1.27], [3.65, 3.0, 6.33], [0.79, 7.7, 8.4], [2.33, 1.68, 4.02], [4.23, 5.2, 8.1], [8.69, 1.28, 1.64], [0.59, 5.1, 2.67], [1.63, 1.16, 6.67], [9.74, 10.51, 6.33], [1.48, 6.52, 4.95], [3.99, 4.66, 10.87], [7.76, 6.03, 0.48], [6.89, 5.95, 4.39], [0.89, 9.37, 0.12], [0.27, 2.09, 2.28], [2.51, 3.24, 9.25], [2.39, 0.52, 1.18], [2.82, 3.18, 1.77], [4.94, 7.25, 0.33], [7.01, 10.89, 3.7], [9.22, 3.89, 2.07], [10.55, 10.42, 2.3], [4.53, 7.67, 4.03], [10.83, 0.82, 10.87]], "O": [[5.33, 1.76, 4.64], [5.29, 8.41, 8.82], [5.09, 1.12, 2.02], [3.36, 7.46, 6.94], [3.88, 5.37, 5.33], [9.46, 7.82, 7.04], [8.75, 2.55, 9.97], [5.32, 5.52, 2.26], [7.1, 10.58, 6.94], [9.33, 7.23, 9.49], [9.32, 2.19, 4.34], [0.53, 3.92, 0.29], [7.99, 8.72, 5.14], [4.63, 10.2, 0.23], [1.18, 6.58, 0.2], [8.96, 0.18, 8.84], [4.92, 9.92, 5.41], [2.94, 8.47, 9.59], [8.14, 1.84, 6.95], [10.84, 2.1, 8.48], [6.0, 4.21, 6.28], [1.2, 3.82, 5.38], [6.26, 6.85, 6.97], [1.92, 0.24, 9.36], [10.66, 8.61, 4.76], [2.97, 6.09, 1.96], [5.38, 2.91, 9.08], [3.96, 10.03, 2.81], [6.72, 7.69, 2.36], [10.13, 5.22, 4.83], [8.25, 5.21, 6.77], [10.58, 5.43, 7.92], [6.95, 2.64, 2.92]], "Si": [[5.79, 6.75, 3.41], [4.0, 10.98, 1.5], [1.33, 10.99, 10.89], [1.39, 6.41, 1.8], [6.13, 1.2, 3.36], [0.65, 5.11, 4.42], [8.64, 2.47, 2.89], [9.86, 1.44, 9.59], [6.57, 7.29, 0.7], [9.45, 8.93, 5.81], [2.0, 1.85, 2.33], [8.6, 0.32, 7.22], [6.92, 5.64, 6.04], [10.33, 7.0, 8.19], [3.96, 9.27, 4.23], [2.3, 2.28, 5.6], [10.33, 0.89, 1.46], [4.41, 4.45, 6.55], [4.24, 5.86, 0.97], [10.93, 3.75, 1.76], [1.11, 8.06, 4.26], [0.03, 8.96, 1.54], [4.12, 3.93, 9.33], [8.78, 7.37, 11.03]]}}, "density": {"method": "The volume that VASP's r²SCAN+rVV10 gave after the learned potential's quench.", "known_error": "It was 4% from the measured density (root mean square) in 45 oxide glasses and dense films.", "g_per_cm3": 3.9}, "thermal_conductivity": {"method": "Calculated by the harmonic theory of Allen and Feldman, in r²SCAN+rVV10 without spin, by our plane-wave PAW DFT code. That relaxed the cell's atoms again at its volume, to 0.003 eV/Å, and found its force constants by perturbation theory, at 500 eV and Γ. They were interpolated to 4×4×4 wavevectors, with the long-ranged forces of the Born charges. A mode's diffusivity sums its couplings to the others by the heat flux, and we gave that sum's delta function a Gaussian's standard deviation of 1.4 meV, which is four spacings of the lower half of the modes. The modes have Bose–Einstein statistics, and the structure is frozen at every temperature. Anharmonicity, the long free paths of sound waves, any electrons' heat and a film's interfaces are left out.", "known_error": "It usually reads low, and it failed its check on films. For about 55 bulk oxide glasses at room temperature, it gave a median 0.8 of the measured value, and 0.65 to 1.1 for eight in ten. About a quarter of those were measured as diffusivities, which we multiplied by our own heat capacities. For 19 oxide and nitride films the median was 0.8 too, but that range was 0.5 to 1.6, and it predicted the changes between one laboratory's films no better than assuming none. In–Zn and In–Ga–Zn oxides read 0.45 to 0.75, and no oxide of Hf or Zr could be checked. Other temperatures are nearly unchecked, and the cold values can be much lower still, as Si₃N₄'s was at 100 K.", "at_300_k_w_per_m_k": 0.826, "along_x_y_and_z_at_300_k_w_per_m_k": [0.829, 0.747, 0.902], "by_temperature_w_per_m_k": {"100 K": 0.357, "150 K": 0.531, "200 K": 0.66, "250 K": 0.755, "300 K": 0.826, "400 K": 0.92, "500 K": 0.976, "600 K": 1.01}}, "dielectric_response": {"method": "Perturbation theory in r²SCAN+rVV10 by our DFT code, on a shifted 2×2×2 mesh, with the ions' part from the harmonic modes at Γ. One soft mode can dominate that part in a cell.", "known_error": "These weren't themselves checked against measurements. In 356 oxide cells both constants were a median 2% above those of a method in VASP, whose static constant erred by about 25% against measured oxides. That one was 1.6 to 1.8 times too high for five of nine films with much La or Zr, and only 0.4 to 0.6 of the four highest measured constants, those of Nb₂O₅, SrTa₂O₆, LaLuO₃ and a bismuth borate.", "electronic_dielectric_constant": 3.62, "static_dielectric_constant": 11.8, "mean_born_charges_e": {"Al": 2.73, "La": 3.97, "N": -2.45, "O": -2.08, "Si": 3.17}}, "run_times": ["r²SCAN+rVV10 relaxation, perturbation theory with a field and Allen–Feldman sums in our DFT code (101 atoms): 427 s on 16 vCPUs (AMD EPYC)."]}